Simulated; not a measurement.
{"title": "Diffusion of Au through Ti₂AlN, by Al vacancies", "series": ["Au in conducting nitrides, on a metal's site", "Guests in Ti₂AlN, on the Al site"], "method": "Plane-wave PAW DFT in our DFT code, in a neutral periodic cell of the ideal crystal, of fixed size, at 0 K, with no zero-point energy or spin–orbit coupling. The learned potential PET-OMat-S 1.0 proposed starting structures, and gives none of the values. r²SCAN relaxed them with quicker settings: a 2×2×2 k-mesh, a smearing of 0.2 eV, coarser grids, larger cores for a host's late metals, and plane waves that fade out around 390 eV. r²SCAN's energies are single points at those structures, on a 6×6×5 mesh (interpolated from a coarser one) with that cutoff at 510 eV and a search for lower electronic and magnetic states, and are extrapolated from a smearing of 0.1 eV to none. PBEsol, RPBE and optB86b-vdW gave single points on the coarse mesh, with spin only where r²SCAN has moments and with those structures stretched to each one's own lattice, and take r²SCAN's correction for the mesh.", "search": "The potential found 9 forms and tried 35 paths between them. r²SCAN then made 9 relaxations, screened the saddles that could matter by single points, and made 4 climbing-image elastic bands, from bent starts. No saddle's vibrations were calculated. The search allows one vacancy, within 5.9 Å of the guest, and at most one host atom on a wrong site, so it leaves out clusters of vacancies. This is diffusion through the perfect lattice, while in a real film grain boundaries are often much faster.", "definitions": "The migration barrier is the highest saddle of the lowest path found on which the guest can travel without end, over the defect's lowest form. The pair has to travel as a whole, so the vacancy must also get round the guest, or leave it and come back. A binding energy is positive where the two attract. The activation energies are the highest saddle over the lone guest on its site, with and without the cost of making the vacancy, and hold at low temperature while few guests are paired. But where a vacancy costs less than the binding energy, most guests on these sites are paired in equilibrium, so the one with equilibrium vacancies counts from the pair, and equals the migration barrier. Clusters aren't allowed for. A guest that prefers another sort of site has to pay that difference too. A removed host atom joins its own pure element (hexagonal close-packed Ti; face-centred cubic Al; N₂ gas), so energies for different sites aren't for one equilibrium. A relaxation volume is by how much the defect would swell the crystal at a fixed shape (which the bulk modulus also assumes), and directions are on the conventional cell's three axes.", "known_errors": "Against measurements, the main method's activation energies with equilibrium vacancies, taken at a pure element's chemical potential or midway between the two and not at these records' narrower limits, were 51% off on average (2.25 eV, and at worst 101% too high, for Mo in MoSi₂) for 10 cases in TiC, ZrC, NbC, NiAl, MoSi₂, TiSi₂, CoSi₂ and TiN, and 9 were too high. That misses our mark for the values. The other functionals erred alike. The cell's size and the search's limits explain a part. The rest, which wasn't tested, is probably that real samples are off stoichiometry, and diffuse by clusters of defects or along boundaries. So diffusion in a real film may be many decades faster. The barrier wasn't checked apart from the other terms. In tests, a final mesh 1.6 times as dense moved 9 barriers by 0.01 eV on average (0.4% of their size, and 0.03 eV at most), and 21 vacancies' formation energies by 0.03 eV on average (1.4% of their size, and 0.13 eV at most). Cells of twice the size moved 14 barriers by 0.09 eV on average (3.0% of their size, and 0.39 eV at most), and 12 vacancies' formation energies by 0.07 eV on average (2.3% of their size, and 0.29 eV at most). VASP in our DFT code's place moved 7 barriers by 0.01 eV on average (0.3% of their size, and 0.02 eV at most), and 4 vacancies' formation energies by 0.01 eV on average (0.3% of their size, and 0.02 eV at most). The search can miss a lower path or form. Of 53 routes that a test searched again, twice as hard and with other potentials, 4 ended with a saddle or a resting form over 0.1 eV lower, and 2 with one that much higher, by up to 23% of the barrier. Binding energies are less sure in proportion. The denser mesh moved 7 of them by 0.03 eV on average (9% of their size, and 0.06 eV at most), and the larger cells moved 10 by 0.04 eV (10%, and 0.14 eV at most).", "host": {"name": "Ti₂AlN", "structure": "layered MAX phase", "space_group": "P6_3/mmc (194)", "r²SCAN lattice constants, Å": [2.977, 2.977, 13.621], "r²SCAN bulk modulus, GPa": 167, "supercell": "128 sites, at least 11.91 Å from their images", "formation energy, eV per atom": {"r²SCAN": -1.3, "PBEsol": -1.29, "RPBE": -1.07, "optB86b-vdW": -1.28}, "r²SCAN mean Bader charges, e": {"Ti": 1.36, "Al": -0.84, "N": -1.88}}, "values": {"migration barrier, eV": {"r²SCAN": 0.84, "PBEsol": 0.8, "RPBE": 0.75, "optB86b-vdW": 0.76}, "vacancy's formation energy, eV": {"against pure Al": {"r²SCAN": 3.28, "PBEsol": 3.17, "RPBE": 2.95, "optB86b-vdW": 3.13}}, "activation energy with equilibrium vacancies, eV": {"against pure Al": {"r²SCAN": 4.01, "PBEsol": 3.94, "RPBE": 3.65, "optB86b-vdW": 3.86}}, "binding energy of the lowest pair, eV": {"r²SCAN": 0.11, "PBEsol": 0.03, "RPBE": 0.05, "optB86b-vdW": 0.03}, "activation energy at a fixed concentration of vacancies, eV": {"r²SCAN": 0.74, "PBEsol": 0.77, "RPBE": 0.7, "optB86b-vdW": 0.73}, "r²SCAN binding energy of a pair 5.16 Å apart, partly with the quicker settings, eV": 0.0, "the path's highest hop that moves the guest": {"in which": "the guest moves 3.01 Å", "its top over the lowest pair, eV": {"r²SCAN": 0.7, "PBEsol": 0.67, "RPBE": 0.59, "optB86b-vdW": 0.62}}, "directions": "That barrier is for travel within the (0 0 1) plane or any equivalent. No way in all three dimensions was established. A vacancy that goes further than 5.9 Å from the guest wasn't tried, and might open more directions at that barrier.", "agreement": "r²SCAN, PBEsol, RPBE and optB86b-vdW put the migration barrier from 0.75 to 0.84 eV, a spread of 11% of r²SCAN's value."}, "rates": {"about": "Each is log₁₀ of a rate in s⁻¹, as ν exp(−E/kT) with that functional's energy. ν is 4 THz, the frequency in a sine-shaped well of the limiting hop's r²SCAN height, length and mass. That leaves out the entropy and the number of equivalent hops, which can add two or more decades, and an error of 0.1 eV is 0.75 decades at 400 °C.", "one pair's passages over the highest saddle": {"100 °C": {"r²SCAN": 1.2, "PBEsol": 1.8, "RPBE": 2.5, "optB86b-vdW": 2.3}, "400 °C": {"r²SCAN": 6.3, "PBEsol": 6.6, "RPBE": 7.0, "optB86b-vdW": 6.9}, "800 °C": {"r²SCAN": 8.7, "PBEsol": 8.9, "RPBE": 9.1, "optB86b-vdW": 9.0}}}, "the lowest form, in r²SCAN": {"form": "The guest is on a site of Al, 0.02 Å from its centre. Empty site: Al (3.0 Å from the guest).", "guest's nearest atoms' distances, Å": {"Ti": [2.84, 2.84, 2.85, 2.85, 2.85, 2.85], "Al": [2.89, 2.94, 2.95, 2.95, 2.98]}, "guest's Bader charge, e": -2.15, "guest's Bader volume, Å³": 29.4, "guest's moment, μB": 0.02, "relaxation volume, Å³": 1.5, "atoms around the guest (x y z from it, Å)": "Ti -1.50 -0.88 -2.25; Ti -1.50 -0.87 2.25; Ti 1.48 -0.87 2.27; Ti 1.48 -0.87 -2.27; Ti -0.01 1.72 -2.27; Ti -0.01 1.72 2.27; Al 1.37 -2.55 0.00; Al 2.94 0.00 0.00; Al -1.50 2.54 0.00; Al 1.48 2.55 0.00; Al -2.98 0.00 0.00"}, "the highest saddle, in r²SCAN": {"on a hop in which": "an atom of Al moves 2.99 Å", "that atom's nearest atoms' distances, Å": {"Al": [2.58], "Ti": [2.62, 2.63, 3.02, 3.02, 3.03, 3.03], "Au": [2.76]}, "guest's nearest atoms' distances, Å": {"Al": [2.76, 2.91, 2.91, 3.0, 3.0], "Ti": [2.88, 2.88, 2.88, 2.88, 2.88, 2.88]}, "guest's moment, μB": 0.0, "relaxation volume, Å³": 3.5, "atoms around the guest (x y z from it, Å)": "Al -2.39 -1.38 0.00; Ti -1.41 -0.82 -2.37; Ti -1.42 -0.82 2.37; Ti 0.06 1.76 2.28; Ti 1.56 -0.83 2.28; Ti 0.06 1.76 -2.28; Ti 1.56 -0.83 -2.28; Al -1.43 2.53 0.00; Al 1.48 -2.51 0.00; Al 1.55 2.57 0.00; Al 3.00 0.05 0.00"}, "path": {"about": "Energies here are r²SCAN's with the quicker settings, over form A, which is the lowest with the final ones. These hops can be repeated without end, and each round advances the guest by 2.58 Å along [1 2 0] on average.", "forms": {"A": {"energy, eV": 0.0, "form": "The guest is on a site of Al, 0.02 Å from its centre. Empty site: Al (3.0 Å from the guest)."}}, "hops": [{"from": "A", "to": "A", "in which": "an atom of Al moves 2.99 Å", "top, eV": 0.81}, {"from": "A", "to": "A", "in which": "an atom of Al moves 2.78 Å", "top, eV": 0.51}, {"from": "A", "to": "A", "in which": "the guest moves 3.01 Å", "top, eV": 0.65}]}, "run_times": ["r²SCAN relaxation of the perfect supercell, in our DFT code (128 atoms): 70 s on 16 vCPUs (AMD EPYC).", "r²SCAN single points at the full cutoff, on the fine mesh with a search for lower electronic states, and on the coarse mesh, in our DFT code, 7 runs (127 to 128 atoms): 373 to 1,708 s each on 32 vCPUs (AMD EPYC, Intel Xeon).", "single points in PBEsol, RPBE, optB86b-vdW, in our DFT code, 4 runs (127 to 128 atoms): 147 to 2,940 s each on 8 vCPUs (AMD EPYC).", "relaxations of a reference crystal or molecule in each functional, in our DFT code, 10 runs (1 to 8 atoms): 6 to 39 s each on 8 vCPUs (AMD EPYC, Intel Xeon).", "a search for forms and paths with the learned potential PET-OMat-S 1.0, which only proposes structures (127 atoms): 404 s on 8 vCPUs (AMD EPYC).", "a stretch of the search for the lowest path, which is many r²SCAN relaxations and elastic bands, in our DFT code (127 atoms): 2,294 s on 16 vCPUs (Intel Xeon).", "a search for single sites' forms with the learned potential PET-OMat-S 1.0, which only proposes structures, 2 runs (127 to 128 atoms): 109 to 326 s each on 4 vCPUs (AMD EPYC).", "r²SCAN relaxations of one site, in our DFT code, 2 runs (127 to 128 atoms): 89 to 142 s each on 8 vCPUs (AMD EPYC)."]}